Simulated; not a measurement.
{"formula": "GdIn3", "space_group": "Pm-3m", "property": "orbital make-up of the electronic states", "method": {"name": "r²SCAN, with Löwdin's projections of the states", "program": "our DFT code", "known_error": "In our tests on 61 crystals, our DFT code and VASP agreed within 0.05 eV on a centre and 1 point on a share nine times in ten, but another choice of orbitals often changes a share by 10 to 60% of itself, and typically moves a centre by 0.1 eV, or by 0.3 for an early metal's d and 0.7 for a metal's p."}, "notes": ["Our DFT code projects the states on free atoms' orbitals, made orthogonal by Löwdin's method, and our own script averages over energy, so counts and shares are approximate.", "A shell's centre is the mean energy of the middle 80% of its filled states, over all its element's atoms, and its marks are the means around their 10% and 90% points. Its count includes its share of the bonds, so a formally empty shell has one too.", "r²SCAN puts Gd's filled 4f states about 3 eV too high, and its empty ones too low.", "Energies are from the Fermi level, and states are counted down to −12 eV, or −17 for Gd 5d, In 5s and In 5p. A shell may have gaps between its marks, so its centre is a mean and needn't be a level. Weight in a distant band can pull a mark far out, and the centre too.", "Densities of states are of both spins, and are converged to about 5%, except beside narrow peaks and in dips. Those at the Fermi level are averaged over about 0.1 eV, so beside a steep edge they take in its tail.", "The rest of the states lies in shells that aren't named, such as most elements' outer s, or in no orbital, as between the atoms. Most metals' empty p shells aren't projected on, so their neighbours' counts and shares take in part of that weight.", "The d shell of Gd is wide enough to take in part of the neighbours' states, so its weight in the filled states and at the Fermi level can be too high.", "These states are calculated without spin–orbit coupling, which would split Gd 4f and In 5p.", "The remaining notes are on the crystal's structure and ground state.", "r²SCAN can choose the wrong magnetic order in a metal."], "structure": {"cell": {"a": 4.632}, "sites": [["Gd", "1a", 0, 0, 0], ["In", "3c", 0, 0.5, 0.5]], "relaxed_in": "r²SCAN", "starting_structure": "a calculated one from the Materials Project"}, "values": {"filled_shells": {"Gd 5d": {"electrons_per_atom": 2.5, "centre_eV": -2.22, "lower_mark_eV": -5.9, "upper_mark_eV": -0.4}, "Gd 4f": {"electrons_per_atom": 7.0, "centre_eV": -5.59, "lower_mark_eV": -5.6, "upper_mark_eV": -5.5}, "In 5s": {"electrons_per_atom": 1.1, "centre_eV": -5.45, "lower_mark_eV": -8.3, "upper_mark_eV": -2.0}, "In 5p": {"electrons_per_atom": 1.9, "centre_eV": -3.03, "lower_mark_eV": -7.2, "upper_mark_eV": -0.7}}, "states_at_the_fermi_level_per_eV_per_atom": 0.46, "mean_states_per_eV_per_atom_in_ranges_from_the_fermi_level": {"−1.5 to 0 eV": 0.49, "−0.3 to 0 eV": 0.49, "0 to 0.3 eV": 0.37, "0 to 1.5 eV": 0.79}, "shares_at_the_fermi_level_percent": {"In 5p": 43, "Gd 5d": 29, "In 5s": 20, "Gd 4f": 5, "the rest": 4}, "states_at_the_fermi_level_per_eV_per_atom_of_its_element": {"Gd 5d": 0.53, "Gd 4f": 0.083, "In 5s": 0.12, "In 5p": 0.26}}, "ground_state": {"method": "r²SCAN", "program": "our DFT code", "energy_above_hull_meV_per_atom": 0, "magnetic_order": "antiferromagnetic"}, "notes_on_the_results": {"notes": ["Within 1.5 eV of the Fermi level the density of states, per eV and atom and averaged over about 0.1 eV, is highest (4.41) at the upper end of that range. Within 1.5 eV of the Fermi level it is lowest (0.30) at +0.30 eV."]}, "run_times": {"this_property": ["Our DFT code, r²SCAN single point with density of states (8 atoms, 288 k-points, 1,400-point k-mesh for the density of states, spin-polarised): 23 s on 16 vCPUs (AMD EPYC)."]}}